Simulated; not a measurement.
{"formula": "DyCu4In", "space_group": "F-43m", "property": "Seebeck coefficient against doping and temperature", "of": {"carriers": "holes"}, "method": {"name": "Boltzmann equation at a constant relaxation time, on HSE06's bands without spin–orbit coupling, as our own script fitted them to its levels and r²SCAN's", "program": "Our DFT code and BoltzTraP2 26.3.1", "known_error": "In our tests on five undoped semimetals at 300 K, it had the wrong sign in two, and missed the measured coefficients by 8 to 79 μV/K, while it gave another, Fe₂VAl, a false gap of about 1 eV. In later tests with our DFT code on ScAs and WSi₂, whose bands overlap by over 1 eV, it had the right signs, and missed their small coefficients by up to 7 μV/K. Our only test on a doped crystal whose bands overlap by over 0.1 eV in r²SCAN was Cu₃SbSe₄, which is really a semiconductor, and there it missed measured coefficients by up to 370 μV/K. Those tests were with spin–orbit coupling."}, "notes": ["BoltzTraP2 interpolated the bands from 625 k-points that symmetry leaves distinct, and misses further points near the edges by about 1 meV.", "Each mass is that of one parabolic band with as many holes and the same conductivity or Seebeck coefficient. Those are of the holes alone, and count the undoped crystal's own among them.", "While one sign of carrier conducts, the coefficient depends on how the relaxation time changes with energy, and not on its length. The second set of values has scattering in proportion to the density of states, which in doped crystals missed measurements by more, nearly always falling short, and sometimes had the wrong sign. Among undoped semimetals it had the measured sign in CoSi, NbP, NbAs, TaAs and ScAs, but on r²SCAN's bands not in Fe₂VAl.", "Doping only moves the Fermi level in the static crystal's bands, which is crude at 10²¹ per cm³. Phonon drag and polarons are left out, and whether the crystal can be so doped or so heated isn't calculated.", "The remaining notes are on the crystal's structure and ground state.", "Dy is calculated as trivalent, with its 4f electrons held in the core, so their moment and levels are left out. Its PAW file is pslibrary's, regenerated with an added f projector that was set by agreement with VASP."], "caution": "Some of these results are doubtful; see the notes after them.", "structure": {"cell": {"a": 7.162}, "sites": [["Dy", "4a", 0, 0, 0], ["Cu", "16e", 0.6246, 0.6246, 0.6246], ["In", "4c", 0.25, 0.25, 0.25]], "relaxed_in": "r²SCAN", "starting_structure": "a calculated one from the Materials Project"}, "values": {"net_doping_per_cm3": [1e+18, 1e+19, 1e+20, 1e+21], "seebeck_coefficient_microvolt_per_K": {"300 K": [15, 19, 46, 73], "600 K": [22, 27, 66, 125], "900 K": [27, 31, 67, 152]}, "seebeck_coefficient_with_scattering_by_density_of_states_microvolt_per_K": {"300 K": [-101, -102, -88, 19], "600 K": [-82, -84, -101, -29], "900 K": [-67, -68, -81, -80]}, "conductivity_over_relaxation_time_1e18_per_ohm_m_s": {"300 K": [20, 20, 23, 81], "600 K": [27, 27, 29, 82], "900 K": [36, 36, 37, 84]}, "undoped_seebeck_coefficient_microvolt_per_K": {"300 K": 15, "600 K": 21, "900 K": 27}, "undoped_seebeck_coefficient_with_scattering_by_density_of_states_microvolt_per_K": {"300 K": -101, "600 K": -82, "900 K": -66}, "undoped_conductivity_over_relaxation_time_1e18_per_ohm_m_s": {"300 K": 20, "600 K": 27, "900 K": 36}, "undoped_carriers_of_each_sign_per_cm3": {"300 K": 6.3e+19, "600 K": 8.9e+19, "900 K": 1.3e+20}, "fermi_level_below_the_valence_band_top_eV": {"300 K": [0.02, 0.03, 0.06, 0.19], "600 K": [-0.02, -0.01, 0.02, 0.17], "900 K": [-0.06, -0.06, -0.02, 0.14]}, "conductivity_mass_in_electron_masses": {"300 K": [0.35, 0.35, 0.36, 0.36], "600 K": [0.36, 0.36, 0.36, 0.37], "900 K": [0.37, 0.37, 0.37, 0.38]}, "seebeck_mass_in_electron_masses": {"300 K": [1.6, 1.6, 1.7, 2.8], "600 K": [2.2, 2.2, 2.3, 2.9], "900 K": [2.6, 2.6, 2.6, 2.9]}, "highest_power_factor_over_relaxation_time_1e10_W_per_m_K2_s": {"300 K": 43, "600 K": 130, "900 K": 190}, "doping_at_that_power_factor_per_cm3": {"300 K": 1e+21, "600 K": 1e+21, "900 K": 1e+21}, "seebeck_coefficient_at_that_power_factor_microvolt_per_K": {"300 K": 73, "600 K": 125, "900 K": 152}, "overlap_of_these_bands_eV": 0.24}, "ground_state": {"method": "r²SCAN", "program": "our DFT code", "energy_above_hull_meV_per_atom": 0, "magnetic_order_without_4f_moments": "none"}, "notes_on_the_results": {"notes": ["The bands are r²SCAN's, corrected by a fit to HSE06's own levels at 56 k-points. Near the edges the fit misses a point that is left out of it by about 6 meV, on average.", "The bands have an overlap of 0.24 eV, against an overlap of 0.29 eV in r²SCAN. A narrow gap or an overlap can change much with the method, and these results with it. The 4f electrons of Dy are held in the core. That leaves out their moments, which would scatter the carriers, and their levels, which may lie in the gap and trap them.", "Within 0.3 eV of their top, the valence bands have maxima at W (6 valleys) and at a point near k = (0.38, 0.38, 0.01) (12 valleys, 0.13 eV lower). Here k is in the reciprocal axes of the conventional cell. Valleys with a barrier of under 15 meV between them count as one.", "These bands leave out spin–orbit coupling, which our DFT code can't give with the PAW files that we made to hold 4f in the core. It would change the coefficient wherever it splits or moves a band's edge. In VASP's r²SCAN, the bands have an overlap of 0.29 eV with it, and an overlap of 0.29 eV without.", "If the real crystal has a gap, even HSE06 may leave it too narrow or closed, since the structure was relaxed without one, which can move the bonds that set it.", "The undoped crystal's own electrons and holes change the coefficient by 10 μV/K or more up to 10²⁰ per cm³ at 300 K, up to 10²¹ at 600 K and up to 10²¹ at 900 K, and the second set's often at heavier doping and lower temperature too. Those values hang on the overlap, and on giving electrons and holes the same relaxation time.", "The undoped values hang on the overlap, and the coefficient above all on the assumption that electrons and holes have the same relaxation time. At 300, 600 and 900 K the two sets disagree even in its sign, so the bands alone don't settle it.", "The highest power factor is sought among the dopings of 10¹⁷ to 10²¹ per cm³ that give the coefficient the carriers' own sign, and leave the Fermi level within 0.5 eV of the overlap. At 300, 600 and 900 K it is still rising at one of those limits. At 300 K its coefficient is under 100 μV/K in size, so the carriers' own conduction of heat would leave a poor thermoelectric."]}, "run_times": {"this_property": ["Our DFT code, r²SCAN single point with band energies, 8 runs (6 atoms, 8×8×8 k-mesh): from 8 s (bands at 4 k-points) to 26 s (bands at 250 k-points) on 4 vCPUs (AMD EPYC), summing to 2.2 min.", "Gaussian-process model of a hybrid's correction to the bands, 3 runs: 2 s each on 4 vCPUs, summing to 6 s.", "Our DFT code, HSE06 single point with band energies, 2 runs (6 atoms, 4×4×4 k-mesh, light settings): 98 s (bands at 20 k-points) and 2.1 min (bands at 28 k-points) on 16 vCPUs (AMD EPYC).", "BoltzTraP2, band interpolation and Boltzmann transport (6 atoms, 6 bands, 625 irreducible k-points): 18 s on 4 vCPUs (Intel Xeon).", "BoltzTraP2, band interpolation and search for valleys (6 atoms, 6 bands, 625 irreducible k-points): 20 s on 4 vCPUs (Intel Xeon).", "Together these used 72 vCPU-minutes."]}}